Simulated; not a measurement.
{"formula": "C20H16N4O16Pr2", "space_group": "P-1", "property": "electric field gradients and quadrupole couplings", "method": {"name": "r²SCAN+rVV10", "program": "our DFT code", "known_error": "In our tests on 74 crystals, 83 quadrupole couplings of various elements lay typically 10% from the measured ones, and within 25% four times in five, though small ones can be far off."}, "notes": ["The gradients are for atoms at rest. Vzz is the tensor's principal value of largest size. A coupling is the size of eQVzz/h, for the isotope's tabulated quadrupole moment Q (Stone, IAEA, INDC(NDS)-0833, 2021). A site's number counts its element's sites in the structure's order.", "Our tests had no ²H, and no ¹⁴N in a molecule. Where water or a CH₃, NH₃ or NH₄ group turns, a measured coupling is an average, and can be far smaller.", "Any hyperfine field from the 4f moments of Pr is left out.", "The remaining notes are on the crystal's structure and ground state.", "Pr is calculated as trivalent, with its 4f electrons held in the core, so their moment and levels are left out. Its PAW file is pslibrary's, regenerated with an added f projector that was set by agreement with VASP.", "Pr's filled 4f level can really lie above the anions' bands, and narrow the gap greatly.", "The gap in r²SCAN+rVV10 is usually too narrow, unless a real 4f level lies inside it."], "caution": "Some of these results are doubtful; see the notes after them.", "values": {"sites": {"N1": {"Vzz_1e21_V_per_m2": -4.27, "asymmetry": 0.68, "Vzz_axis": "at 89° to the line to its nearest atom, an H", "isotope": "14N", "quadrupole_coupling_size_MHz": 2.11, "highest_NQR_line_MHz": 1.94}, "N2": {"Vzz_1e21_V_per_m2": -6.05, "asymmetry": 0.51, "Vzz_axis": "at 51° to its shortest bond (to C)", "isotope": "14N", "quadrupole_coupling_size_MHz": 2.99, "highest_NQR_line_MHz": 2.62}, "H1": {"Vzz_1e21_V_per_m2": 2.82, "asymmetry": 0.08, "isotope": "2H", "quadrupole_coupling_size_MHz": 0.195, "highest_NQR_line_MHz": 0.15}, "H2": {"Vzz_1e21_V_per_m2": 2.76, "asymmetry": 0.09, "isotope": "2H", "quadrupole_coupling_size_MHz": 0.191, "highest_NQR_line_MHz": 0.147}, "H3": {"Vzz_1e21_V_per_m2": 2.65, "asymmetry": 0.15, "isotope": "2H", "quadrupole_coupling_size_MHz": 0.183, "highest_NQR_line_MHz": 0.144}, "H4": {"Vzz_1e21_V_per_m2": 3.7, "asymmetry": 0.1, "isotope": "2H", "quadrupole_coupling_size_MHz": 0.256, "highest_NQR_line_MHz": 0.198}, "H5": {"Vzz_1e21_V_per_m2": 3.63, "asymmetry": 0.15, "isotope": "2H", "quadrupole_coupling_size_MHz": 0.251, "highest_NQR_line_MHz": 0.198}, "H6": {"Vzz_1e21_V_per_m2": 3.04, "asymmetry": 0.12, "isotope": "2H", "quadrupole_coupling_size_MHz": 0.21, "highest_NQR_line_MHz": 0.164}, "H7": {"Vzz_1e21_V_per_m2": 4.32, "asymmetry": 0.11, "isotope": "2H", "quadrupole_coupling_size_MHz": 0.299, "highest_NQR_line_MHz": 0.232}, "H8": {"Vzz_1e21_V_per_m2": 2.84, "asymmetry": 0.04, "isotope": "2H", "quadrupole_coupling_size_MHz": 0.196, "highest_NQR_line_MHz": 0.149}, "Pr": {"Vzz_1e21_V_per_m2": null}, "C1": {"Vzz_1e21_V_per_m2": -2.81, "asymmetry": 0.13}, "C2": {"Vzz_1e21_V_per_m2": -2.61, "asymmetry": 0.62}, "C3": {"Vzz_1e21_V_per_m2": 2.8, "asymmetry": 0.37}, "C4": {"Vzz_1e21_V_per_m2": 4.01, "asymmetry": 0.34}, "C5": {"Vzz_1e21_V_per_m2": 2.03, "asymmetry": 0.46}, "C6": {"Vzz_1e21_V_per_m2": -2.28, "asymmetry": 0.35}, "C7": {"Vzz_1e21_V_per_m2": 1.6, "asymmetry": 0.67}, "C8": {"Vzz_1e21_V_per_m2": 3.19, "asymmetry": 0.21}, "C9": {"Vzz_1e21_V_per_m2": 3.77, "asymmetry": 0.45}, "C10": {"Vzz_1e21_V_per_m2": 3.81, "asymmetry": 0.3}, "O1": {"Vzz_1e21_V_per_m2": -13.8, "asymmetry": 0.53, "isotope": "17O", "quadrupole_coupling_size_MHz": 8.56, "highest_NQR_line_MHz": 2.45}, "O2": {"Vzz_1e21_V_per_m2": -12.3, "asymmetry": 0.68, "isotope": "17O", "quadrupole_coupling_size_MHz": 7.62, "highest_NQR_line_MHz": 2.13}, "O3": {"Vzz_1e21_V_per_m2": -15.3, "asymmetry": 0.74, "isotope": "17O", "quadrupole_coupling_size_MHz": 9.49, "highest_NQR_line_MHz": 2.62}, "O4": {"Vzz_1e21_V_per_m2": -13.0, "asymmetry": 0.79, "isotope": "17O", "quadrupole_coupling_size_MHz": 8.08, "highest_NQR_line_MHz": 2.21}, "O5": {"Vzz_1e21_V_per_m2": -11.6, "asymmetry": 0.87, "isotope": "17O", "quadrupole_coupling_size_MHz": 7.15, "highest_NQR_line_MHz": 1.93}, "O6": {"Vzz_1e21_V_per_m2": -12.4, "asymmetry": 0.41, "isotope": "17O", "quadrupole_coupling_size_MHz": 7.7, "highest_NQR_line_MHz": 2.24}, "O7": {"Vzz_1e21_V_per_m2": -11.6, "asymmetry": 0.65, "isotope": "17O", "quadrupole_coupling_size_MHz": 7.15, "highest_NQR_line_MHz": 2.01}, "O8": {"Vzz_1e21_V_per_m2": -12.2, "asymmetry": 0.48, "isotope": "17O", "quadrupole_coupling_size_MHz": 7.52, "highest_NQR_line_MHz": 2.17}}}, "structure": {"cell": {"a": 7.53, "b": 9.056, "c": 9.719, "alpha": 117, "beta": 92.61, "gamma": 99.71}, "sites": [["N", "2i", 0.0842, 0.2254, 0.0045], ["N", "2i", 0.1741, 0.7259, 0.8978], ["H", "2i", 0.0272, 0.2056, 0.2094], ["H", "2i", 0.1601, 0.2706, 0.7372], ["H", "2i", 0.2163, 0.2085, 1.0044], ["H", "2i", 0.2533, 0.2666, 0.4297], ["H", "2i", 0.2611, -0.0553, 0.5617], ["H", "2i", 0.3393, 0.1292, 0.4425], ["H", "2i", 0.4044, 0.1041, 0.6658], ["H", "2i", 0.4246, 0.623, 0.0497], ["Pr", "2i", 0.3803, 0.6592, 0.6779], ["C", "2i", 0.0106, 0.7311, 0.0902], ["C", "2i", 0.0175, 0.7684, 0.8831], ["C", "2i", 0.0328, 0.291, 0.7824], ["C", "2i", 0.0437, 0.6596, 0.4349], ["C", "2i", 0.0948, 0.6612, 0.2882], ["C", "2i", 0.1744, 0.7022, 0.029], ["C", "2i", 0.2628, 0.6333, 0.2292], ["C", "2i", 0.3011, 0.6526, 0.0984], ["C", "2i", 0.3976, 0.5638, 0.287], ["C", "2i", 0.4483, 0.0456, 0.9663], ["O", "2i", 0.1145, 0.4124, 0.5659], ["O", "2i", 0.1573, 0.7468, 0.5582], ["O", "2i", 0.3176, 0.0553, 0.5725], ["O", "2i", 0.3412, 0.1961, 0.3853], ["O", "2i", 0.3582, 0.5069, 0.384], ["O", "2i", 0.3977, 0.9737, 0.8231], ["O", "2i", 0.422, 0.188, 0.0633], ["O", "2i", 0.4538, 0.448, 0.7662]], "relaxed_in": "r²SCAN+rVV10", "starting_structure": "a measured one from the Crystallography Open Database"}, "ground_state": {"method": "r²SCAN+rVV10", "program": "our DFT code", "energy_above_hull_meV_per_atom": 137, "magnetic_order_without_4f_moments": "none"}, "notes_on_the_results": {"notes": ["In 10²¹ V/m², Vzz comes out as −2.22 (asymmetry 0.41) at Pr. That isn't given as a value, since the 4f electrons are frozen as a round shell, which leaves out their own gradient.", "By Löwdin's projections, N1's p orbital along the axis of Vzz holds 1.49 electrons, and the two across it 1.25 each on average; N2's p orbital along the axis of Vzz holds 1.51 electrons, and the two across it 1.22 each on average. These counts move charge from anions to cations, so they compare only between sites with like neighbours, and to about 0.03 electron. In our tests such counts followed large changes of a gradient, but not always those of about 10%.", "Where the asymmetry is near 1, Vzz's sign and axis say little."]}, "run_times": {"this_property": ["Our DFT code, r²SCAN+rVV10 single point with electric field gradients (58 atoms, 72 k-points): 36 s on 16 vCPUs (AMD EPYC).", "Our DFT code, r²SCAN+rVV10 single point (58 atoms, 72 k-points): 57 s on 16 vCPUs (AMD EPYC).", "Together these used 25 vCPU-minutes."]}}